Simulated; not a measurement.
{"formula": "Ba2DyOsO6", "space_group": "Fm-3m", "property": "magnetic ground state among collinear orders", "method": {"name": "r²SCAN", "program": "our DFT code", "known_error": "On insulators without a U in our tests, it told rightly whether a magnet has a net moment or is an antiferromagnet in 124 of 135, missed measured ordered moments by 0.4 μB on average, and gave an order to 9 of 22 that really have none. Its competing phases and elements may have used any of our builds. Put on one zero, their energies agreed within 0.13 meV per atom in nine of ten, but about one magnetic run in fifty ended in another state."}, "notes": ["The moments are spins alone, and a site's is that within a sphere whose radius is about 0.4 of its atom's shortest bond. That holds only a third to three quarters of a 4d or 5d ion's spin.", "The values with spin–orbit coupling rest on a further run, with no atom moved and the spins started along c. All the others leave it out. That run, and the one without it on the same k-points, are VASP's in r²SCAN, since our DFT code can't add it with our PAW files that hold 4f electrons in the core. VASP's hold them there too.", "Dy is calculated as trivalent, with its 4f electrons held in the core, so their moment and levels are left out. Its PAW file is pslibrary's, regenerated with an added f projector that was set by agreement with VASP.", "The ground state's values with spin–orbit coupling are our DFT code's without it, plus the changes that VASP finds in r²SCAN, since our DFT code can't add it with our PAW files that hold 4f electrons in the core.", "The magnetic orders were compared without spin–orbit coupling, which is strong on Os, and can change which is lowest."], "caution": "Some of these results are doubtful; see the notes after them.", "structure": {"cell": {"a": 8.372}, "sites": [["Ba", "8c", 0.25, 0.25, 0.25], ["Dy", "4a", 0, 0, 0], ["Os", "4b", 0.5, 0.5, 0.5], ["O", "24e", 0.2653, 0, 0]], "relaxed_in": "r²SCAN", "starting_structure": "a calculated one from the Open Quantum Materials Database"}, "values": {"magnetic_order_without_4f_moments": "antiferromagnetic", "kind_of_order_is_decided_in_this_method": true, "net_moment_without_4f_moments_μB_per_formula_unit": 0.0, "site_moments_without_4f_moments_μB": {"Os": [1.34, -1.34], "O": [0.1, -0.1]}, "with_spin_orbit": {"sizes_of_spin_moments_without_4f_moments_μB": {"Os": 1.3}}, "without_it_on_the_same_k_points": {"sizes_of_spin_moments_without_4f_moments_μB": {"Os": 1.35}}, "list_of_orders": [{"order": "the ground state's order (spins opposed in 2/3 of the Os–Os pairs at 5.92 Å)", "energy_meV_per_magnetic_atom": -70}, {"order": "spins opposed in half of the Os–Os pairs at 5.92 Å", "energy_meV_per_magnetic_atom": -56}, {"order": "parallel spins", "energy_meV_per_magnetic_atom": 0}, {"order": "no moments", "energy_meV_per_magnetic_atom": 752}]}, "ground_state": {"method": "r²SCAN", "program": "our DFT code", "energy_above_hull_meV_per_atom": 0}, "notes_on_the_results": {"notes": ["By their coarse meshes of k-points, the list's energies can be several meV off.", "Spins are opposed in 2/3 of the Os–Os pairs at 5.92 Å and in none at 8.37 Å. The spins form alternating (100) layers, 4.2 Å apart.", "This is the lowest state found from four collinear starts. The list's distances and energies, per Os, are from rougher runs with fewer k-points, on the structure relaxed from parallel spins. With the two compared states relaxed and with the full k-points, this state lies 71 meV per Os below parallel spins. In the list, the state at +752 is a metal.", "Without a U, the gap in r²SCAN of a compound with moments on an open d shell can be several times too narrow."]}}